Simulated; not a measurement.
{"formula": "La2GeO2S3", "space_group": "Pnma", "property": "electric field gradients and quadrupole couplings", "method": {"name": "r²SCAN", "program": "dft", "known_error": "In our tests on 74 crystals, 83 quadrupole couplings of various elements lay typically 10% from the measured ones, and within 25% four times in five, though small ones can be far off."}, "notes": ["The gradients are for atoms at rest. Vzz is the tensor's principal value of largest size. A coupling is the size of eQVzz/h, for the isotope's tabulated quadrupole moment Q (Stone, IAEA, INDC(NDS)-0833, 2021). A site's number counts its element's sites in the structure's order.", "The remaining notes are on the crystal's structure and ground state.", "The gap in r²SCAN is typically 20 to 30% too narrow, by our tests."], "caution": "Some of these results are doubtful; see the notes after them.", "values": {"sites": {"La": {"Vzz_1e21_V_per_m2": 8.99, "asymmetry": 0.08, "Vzz_axis": "at 55° to its shortest bond (to O)", "isotope": "139La", "quadrupole_coupling_size_MHz": 44.8, "highest_NQR_line_MHz": 9.59}, "Ge": {"Vzz_1e21_V_per_m2": -9.09, "asymmetry": 0.08, "isotope": "73Ge", "quadrupole_coupling_size_MHz": 43.1, "highest_NQR_line_MHz": 7.18}, "O": {"Vzz_1e21_V_per_m2": 0.43, "asymmetry": 0.81, "isotope": "17O", "quadrupole_coupling_size_MHz": 0.268, "highest_NQR_line_MHz": 0.073}, "S1": {"Vzz_1e21_V_per_m2": -15.2, "asymmetry": 0.56, "isotope": "33S", "quadrupole_coupling_size_MHz": 25.6, "highest_NQR_line_MHz": 13.4}, "S2": {"Vzz_1e21_V_per_m2": 16.2, "asymmetry": 0.07, "isotope": "33S", "quadrupole_coupling_size_MHz": 27.2, "highest_NQR_line_MHz": 13.6}}}, "structure": {"cell": {"a": 5.839, "b": 18.302, "c": 5.919}, "sites": [["La", "8d", 0.2476, 0.066, 0.0032], ["Ge", "4c", 0.3496, 0.25, 0.4065], ["O", "8d", 0.0012, 0.001, 0.7484], ["S", "4c", 0.2374, 0.25, 0.0401], ["S", "8d", 0.2449, 0.1418, 0.5175]], "relaxed_in": "r²SCAN", "starting_structure": "a guess, made by putting other elements into another crystal's structure, and relaxing or resizing it with learned potentials"}, "ground_state": {"method": "r²SCAN", "program": "dft", "energy_above_hull_meV_per_atom": 0, "magnetic_order": "none"}, "notes_on_the_results": {"notes": ["Among the atoms of La, Vzz lies along 4 different directions.", "Where the asymmetry is near 1, Vzz's sign and axis say little."]}, "run_times": {"this_property": ["r²SCAN single point with electric field gradients (32 atoms, 80 k-points): 25 s on 16 vCPUs (AMD EPYC)."]}}